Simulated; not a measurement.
{"formula": "Y3Pd2In", "space_group": "P4/mmm", "property": "orbital make-up of the electronic states", "method": {"name": "r²SCAN, with Löwdin's projections of the states", "program": "our DFT code", "known_error": "In our tests on 61 crystals, our DFT code and VASP agreed within 0.05 eV on a centre and 1 point on a share nine times in ten, but another choice of orbitals often changes a share by 10 to 60% of itself, and typically moves a centre by 0.1 eV, or by 0.3 for an early metal's d and 0.7 for a metal's p."}, "notes": ["Our DFT code projects the states on free atoms' orbitals, made orthogonal by Löwdin's method, and our own script averages over energy, so counts and shares are approximate.", "A shell's centre is the mean energy of the middle 80% of its filled states, over all its element's atoms, and its marks are the means around their 10% and 90% points. Its count includes its share of the bonds, so a formally empty shell has one too.", "Energies are from the Fermi level, and states are counted down to −12 eV, or −17 for Y 4d, In 5s and In 5p. A shell may have gaps between its marks, so its centre is a mean and needn't be a level. Weight in a distant band can pull a mark far out, and the centre too.", "Densities of states are of both spins, and are converged to about 5%, except beside narrow peaks and in dips. Those at the Fermi level are averaged over about 0.1 eV, so beside a steep edge they take in its tail.", "The rest of the states lies in shells that aren't named, such as most elements' outer s, or in no orbital, as between the atoms. Most metals' empty p shells aren't projected on, so their neighbours' counts and shares take in part of that weight.", "The d shell of Y is wide enough to take in part of the neighbours' states, so its weight in the filled states and at the Fermi level can be too high.", "These states are calculated without spin–orbit coupling, which would split In 5p."], "values": {"filled_shells": {"Y 4d": {"electrons_per_atom": 2.0, "centre_eV": -2.26, "lower_mark_eV": -4.5, "upper_mark_eV": -0.3}, "Pd 4d": {"electrons_per_atom": 9.3, "centre_eV": -3.39, "lower_mark_eV": -4.0, "upper_mark_eV": -2.4}, "In 5s": {"electrons_per_atom": 1.2, "centre_eV": -5.72, "lower_mark_eV": -7.4, "upper_mark_eV": -2.8}, "In 5p": {"electrons_per_atom": 2.3, "centre_eV": -2.05, "lower_mark_eV": -5.2, "upper_mark_eV": -0.5}}, "states_at_the_fermi_level_per_eV_per_atom": 0.57, "mean_states_per_eV_per_atom_in_ranges_from_the_fermi_level": {"−1.5 to 0 eV": 0.52, "−0.3 to 0 eV": 0.55, "0 to 0.3 eV": 0.59, "0 to 1.5 eV": 0.8}, "shares_at_the_fermi_level_percent": {"Y 4d": 59, "Pd 4d": 10, "In 5p": 10, "In 5s": 1, "the rest": 20}, "states_at_the_fermi_level_per_eV_per_atom_of_its_element": {"Y 4d": 0.67, "Pd 4d": 0.18, "In 5s": 0.023, "In 5p": 0.34}}, "structure": {"cell": {"a": 3.521, "c": 11.21}, "sites": [["Y", "1a", 0, 0, 0], ["Y", "2g", 0, 0, 0.3099], ["Pd", "2h", 0.5, 0.5, 0.1586], ["In", "1d", 0.5, 0.5, 0.5]], "relaxed_in": "r²SCAN", "starting_structure": "a calculated one from the Alexandria database"}, "ground_state": {"method": "r²SCAN", "program": "our DFT code", "energy_above_hull_meV_per_atom": 40, "magnetic_order": "none"}, "notes_on_the_results": {"notes": ["Within 1.5 eV of the Fermi level the density of states, per eV and atom and averaged over about 0.1 eV, is highest (1.15) at +1.00 eV. Within 1.5 eV of the Fermi level it is lowest (0.42) at −1.35 eV."]}, "run_times": {"this_property": ["Our DFT code, r²SCAN single point with density of states (6 atoms, 400 k-points, 2,166-point k-mesh for the density of states): 37 s on 4 vCPUs (AMD EPYC)."]}}